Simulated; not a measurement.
{"formula": "Mn5Ge2", "space_group": "Ibam", "property": "phonon-limited electrical resistivity", "method": {"name": "An attempt at harmonic phonons and their coupling to each spin's electrons by linear response in PBEsol, without spin–orbit coupling, and then at the Boltzmann equation with the spins held as they came out, whose result our own script scales to the converged plasma energies", "program": "dft"}, "notes": ["Magnons and disorder of the spins are left out. They add to the resistivity and mix the two spins' currents, the more so the nearer the ordering temperature is, which isn't calculated here.", "These numbers are for spins that are held in order, which can itself make directions differ. If the real crystal orders only below 300 K, or not at all, then at 300 K its current isn't polarised, and any disordered moments may scatter more than the phonons do.", "It's in PBEsol since we don't run r²SCAN's linear response on magnets.", "The remaining notes are on the crystal's structure and ground state.", "r²SCAN can give a metal moments that are too large, or that the real one lacks, and can choose the wrong order.", "r²SCAN's large moments on Mn made several metals' volumes over 5% too large in our tests."], "caution": "Some of these results are doubtful; see the notes after them.", "values": {"resistivity_300K_microohm_cm": null}, "structure": {"cell": {"a": 6.263, "b": 12.102, "c": 5.381}, "sites": [["Mn", "4a", 0, 0, 0.25], ["Mn", "8g", 0, 0.2314, 0.25], ["Mn", "8j", 0.1833, 0.4038, 0], ["Ge", "8j", 0.2244, 0.6185, 0]], "relaxed_in": "r²SCAN", "starting_structure": "a calculated one from the Materials Project"}, "ground_state": {"method": "r²SCAN", "program": "dft", "energy_above_hull_meV_per_atom": 0, "magnetic_order": "ferrimagnetic"}, "notes_on_the_results": {"notes": ["No value is given. PBEsol loses or turns 46% of its moments, so the response would be of another state than the ground state's. Either state may be the real one.", "The run's numbers follow all the same. They may be far off.", "The DFT code relaxed the crystal again in PBEsol, starting from the ground state's magnetic order, where its volume is 15.8% smaller, its cell's proportions change by 5% and its atoms move by up to 0.26 Å. The moments within its atoms' spheres are 47% below the ground state's, and its net moment is 1.20 μB per formula unit, against the ground state's 2.42. Linear response gave its harmonic phonons and their coupling to each spin's electrons, on a mesh that stands for a supercell 11 Å wide.", "With the spins held as they came out, the Boltzmann equation gives a perfect crystal 86.7 μΩ cm from phonons at 300 K, as the inverse of its mean conductivity. It is 57.6 along a, 144 along b and 97.2 along c. The mean free path, weighted by the current, is 6.28 nm.", "Carriers, in PBEsol: those of one spin have a plasma energy of 1.63 eV and 0.68 states per eV per atom, with λ = 0.75 and λ_tr = 0.74. Those of the other have a plasma energy of 1.16 eV and 0.10 states per eV per atom, with λ = 0.13 and λ_tr = 0.14. λ_tr counts each collision by how much it turns the current.", "By Ziman's formula, each spin's conductivity goes as its plasma energy squared over λ_tr. If only phonons scatter, and no collision flips a spin, the current's spin polarisation is then 47% in size in the mean over directions, and up to 72% along the best one. It has no sign, since neither spin is clearly the majority.", "By Drude's formula, the resistivity is scaled from the plasma energies on the Fermi surface's mesh to the converged ones. On half as many points along each axis of that mesh, it differs by up to 7%. For any spin that carries much of the current, the full mesh's density of states is within 3% of the converged one. The phonons' own mesh wasn't refined. The phonons were calculated directly at none of the wavevectors that would double the primitive cell, so an instability there could be missed.", "The remaining notes are on the crystal's structure and ground state.", "Learned potentials relaxed some other structures of this formula and put them higher, and DFT didn't calculate them, so one may still be lower."], "on_the_method": {"known_error": "It leaves out magnons and disorder of the spins, and in our tests it gave 0.24 to 0.79 times the measured resistivities of seven magnets that are ordered at 300 K, and Fe's current a polarisation of 21%, against 77% measured in a film (arXiv:2412.20531). Those runs had passed the checks that this one failed."}}, "run_times": {"this_property": ["PBEsol single point (14 atoms, 48 k-points, spin-polarised): 9 s on 4 vCPUs (AMD EPYC).", "PBEsol single point (14 atoms, 600 k-points, spin-polarised): 21 s on 16 vCPUs (AMD EPYC).", "PBEsol relaxation, 2 runs (14 atoms, spin-polarised): 9 s (240 k-points, 3 steps) and 23 s (200 k-points, 8 steps) on 16 vCPUs (AMD EPYC).", "PBEsol DFPT electron–phonon coupling with its ground state and Boltzmann resistivity (14 atoms, 243 k-points, 9-point q-mesh, 4,608-point fine k- and q-mesh, spin-polarised): 5.7 h on 60 vCPUs (Intel Xeon).", "Together these used 341 vCPU-hours."]}}